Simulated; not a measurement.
{"formula": "PtAg3", "space_group": "C2/m", "property": "relaxed structure and formation energy", "method": {"name": "r²SCAN", "program": "our DFT code", "known_error": "On alloys and other crystals with few anions or none in our tests, it missed measured formation enthalpies by 0.05 eV per atom and volumes by 1.5% on average. Its competing phases and elements may have used any of our builds. Put on one zero, their energies agreed within 0.13 meV per atom in nine of ten, but about one magnetic run in fifty ended in another state."}, "notes": ["A learned potential took the relaxation's first steps, and DFT finished it. No distortion of lower symmetry was looked for, except any that an order of spins or orbitals brings, so the crystal may be unstable against one.", "The values with spin–orbit coupling rest on a further run, with no atom moved. All the others leave it out. In our tests on six compounds, our DFT code and VASP differed by 0.01 eV per atom on average in the coupling's effect on the formation energy.", "The hull is built from a list of measured and predicted phases of these elements, in the same method. Most of those were relaxed by a learned potential and then loosely by DFT, which in a few left the potential's cell as it was.", "In our tests the cohesive energies of 22 transition metals missed by 0.4 eV per atom on average, and a compound carries its elements' errors in proportion.", "The states at the Fermi level are averaged over about 0.1 eV.", "A label such as Ag1 counts that element's sites, in the structure's order.", "The formation energy is relative to fcc Pt and fcc Ag."], "structure": {"cell": {"a": 9.519, "b": 2.852, "c": 4.972, "beta": 99.87}, "sites": [["Pt", "2a", 0, 0, 0], ["Ag", "2d", 0, 0.5, 0.5], ["Ag", "4i", 0.2531, 0, 0.7534]], "relaxed_in": "r²SCAN", "before_relaxation": {"source": "a calculated one from the Alexandria database", "space_group": "C2/m", "cell": {"a": 9.673, "b": 2.894, "c": 4.972, "beta": 100.23}, "sites": [["Pt", "2a", 0, 0, 0], ["Ag", "2d", 0, 0.5, 0.5], ["Ag", "4i", 0.2534, 0, 0.7537]]}}, "values": {"formation_energy_eV_per_atom": -0.026, "energy_above_hull_meV_per_atom": 19, "cohesive_energy_eV_per_atom": 3.6, "band_gap_eV": 0.0, "states_at_fermi_level_per_eV_per_atom": 0.32, "unenhanced_sommerfeld_coefficient_mJ_per_K2_per_mol_of_atoms": 0.75, "density_g_per_cm3": 12.95, "volume_Å3_per_atom": 16.62, "magnetic_order": "none", "formation_energy_with_spin_orbit_eV_per_atom": -0.011, "band_gap_with_spin_orbit_eV": 0.0, "states_at_fermi_level_with_spin_orbit_per_eV_per_atom": 0.35, "dimensions_of_bonding": 3, "is_polar": false, "nearest_neighbours_Å": {"Pt–Ag": 2.84, "Ag–Ag": 2.85}, "neighbours": {"Pt": "10 Ag (4 at 2.84, 4 at 2.87 and 2 at 2.88 Å) and 2 Pt at 2.85 Å [cuboctahedron]", "Ag1": "8 Ag (4 at 2.85 and 4 at 2.90 Å) and 4 Pt at 2.87 Å [cuboctahedron]", "Ag2": "3 Pt (2 at 2.84 and 1 at 2.88 Å) and 9 Ag (5 at 2.85, 2 at 2.89 and 2 at 2.90 Å) [cuboctahedron]"}, "lowest_mixture_of_other_formulas": [{"formula": "PtAg2", "space_group": "P-3m1", "share_of_atoms": 0.6, "formation_energy_eV_per_atom": -0.057, "structure_is_from": "Alexandria"}, {"formula": "PtAg7", "space_group": "Fm-3m", "share_of_atoms": 0.4, "formation_energy_eV_per_atom": -0.026, "structure_is_from": "Alexandria"}], "energy_above_that_mixture_meV_per_atom": 19}, "notes_on_the_results": {"notes": ["Another structure of this formula, one from the Materials Project in space group Pm-3m, lies 8 meV per atom above the crystal.", "No lower state came from starting with parallel spins."]}, "run_times": {"relaxation_and_ground_state": ["The learned potential PET-MAD, first guess at the structure, which DFT may not use (4 atoms): 19 s on 4 vCPUs (AMD EPYC).", "Our DFT code, r²SCAN single point, 4 runs (4 atoms): from 6 s (128 k-points, spin-polarised) to 11 s (432 k-points, spin-polarised, light settings) on 4 vCPUs, summing to 31 s.", "Our DFT code, r²SCAN relaxation, 2 runs (4 atoms): 4 s (648 k-points, 6 steps) and 29 s (3,430 k-points, 5 steps) on 16 vCPUs.", "Our DFT code, r²SCAN single point with band energies (4 atoms, 756 k-points, bands at 928 k-points): 5 s on 16 vCPUs (AMD EPYC).", "Our DFT code, r²SCAN single point with density of states (4 atoms, 2,000 k-points): 10 s on 16 vCPUs (AMD EPYC).", "Our DFT code, r²SCAN+SOC single point with density of states (4 atoms, 2,000 k-points): 46 s on 16 vCPUs (Intel Xeon).", "Together these used 28 vCPU-minutes."]}}